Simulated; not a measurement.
{"formula": "BaSr(O2)2", "space_group": "C2/m", "property": "Seebeck coefficient against doping and temperature", "of": {"carriers": "electrons"}, "method": {"name": "Boltzmann equation at a constant relaxation time, on r²SCAN's bands with spin–orbit coupling", "program": "The DFT code and BoltzTraP2 26.3.1"}, "notes": ["BoltzTraP2 interpolated the bands from 645 k-points that symmetry leaves distinct, and misses further points near the edges by about 3 meV.", "Each mass is that of one parabolic band with as many electrons and the same conductivity or Seebeck coefficient.", "While one sign of carrier conducts, the coefficient depends on how the relaxation time changes with energy, and not on its length. The second set of values has scattering in proportion to the density of states, which in doped crystals missed measurements by more, nearly always falling short, and sometimes had the wrong sign.", "Doping only moves the Fermi level in the static crystal's bands, which is crude at 10²¹ per cm³. Phonon drag and polarons are left out, and whether the crystal can be so doped or so heated isn't calculated.", "The remaining notes are on the crystal's structure and ground state.", "The gap in r²SCAN is typically 20 to 30% too narrow, by our tests."], "caution": "Some of these results are doubtful; see the notes after them.", "structure": {"cell": {"a": 6.689, "b": 5.196, "c": 5.378, "beta": 91.02}, "sites": [["Ba", "2a", 0, 0, 0], ["Sr", "2d", 0, 0.5, 0.5], ["O", "4i", 0.1111, 0, 0.4974], ["O", "4i", 0.3957, 0, 0.044]], "relaxed_in": "r²SCAN", "starting_structure": "a calculated one from the Open Quantum Materials Database"}, "values": {"net_doping_per_cm3": [1e+18, 1e+19, 1e+20, 1e+21], "seebeck_coefficient_microvolt_per_K": {"300 K": [-634, -436, -246, -87], "600 K": [-724, -526, -329, -143], "900 K": [-769, -570, -373, -180]}, "seebeck_coefficient_with_scattering_by_density_of_states_microvolt_per_K": {"300 K": [-560, -364, -183, -70], "600 K": [-675, -477, -284, -117], "900 K": [-731, -533, -336, -153]}, "seebeck_coefficient_by_axis_microvolt_per_K": {"best conducting": {"300 K": [-634, -436, -246, -84], "600 K": [-722, -524, -327, -141], "900 K": [-767, -569, -371, -179]}, "second": {"300 K": [-634, -436, -247, -89], "600 K": [-724, -525, -329, -141], "900 K": [-764, -566, -368, -173]}, "third": {"300 K": [-629, -432, -252, -125], "600 K": [-763, -565, -370, -183], "900 K": [-812, -614, -416, -219]}}, "conductivity_over_relaxation_time_1e18_per_ohm_m_s": {"300 K": [0.038, 0.38, 3.8, 36], "600 K": [0.036, 0.36, 3.6, 35], "900 K": [0.035, 0.35, 3.5, 34]}, "conductivity_over_relaxation_time_by_axis_1e18_per_ohm_m_s": {"best conducting": {"300 K": [0.094, 0.94, 9.3, 87], "600 K": [0.088, 0.88, 8.7, 83], "900 K": [0.083, 0.83, 8.3, 80]}, "second": {"300 K": [0.018, 0.18, 1.8, 17], "600 K": [0.017, 0.17, 1.7, 16], "900 K": [0.016, 0.16, 1.6, 15]}, "third": {"300 K": [0.0039, 0.038, 0.37, 4.3], "600 K": [0.0043, 0.043, 0.44, 5.1], "900 K": [0.005, 0.051, 0.51, 5.6]}}, "fermi_level_above_the_conduction_band_bottom_eV": {"300 K": [-0.12, -0.06, 0.0, 0.12], "600 K": [-0.3, -0.18, -0.06, 0.1], "900 K": [-0.5, -0.33, -0.14, 0.07]}, "conductivity_mass_in_electron_masses": {"300 K": [0.73, 0.73, 0.74, 0.78], "600 K": [0.77, 0.77, 0.78, 0.81], "900 K": [0.81, 0.81, 0.81, 0.84]}, "seebeck_mass_in_electron_masses": {"300 K": [3.0, 3.0, 3.1, 3.0], "600 K": [3.0, 3.0, 3.0, 2.9], "900 K": [2.8, 2.8, 2.8, 2.7]}, "highest_power_factor_over_relaxation_time_1e10_W_per_m_K2_s": {"300 K": 31, "600 K": 72, "900 K": 110}, "doping_at_that_power_factor_per_cm3": {"300 K": 4e+20, "600 K": 9e+20, "900 K": 1e+21}, "seebeck_coefficient_at_that_power_factor_microvolt_per_K": {"300 K": -138, "600 K": -155, "900 K": -180}, "gap_of_these_bands_eV": 3.5}, "ground_state": {"method": "r²SCAN", "program": "dft", "energy_above_hull_meV_per_atom": 37, "magnetic_order": "none"}, "notes_on_the_results": {"notes": ["The bands have a gap of 3.50 eV, against a gap of 3.50 eV without spin–orbit coupling.", "Within 0.3 eV of their bottom, the conduction bands have minima at the zone-boundary point k = (0.5, 0.5, −0.5) (2 valleys) and at the zone-boundary point k = (1, 0, 0) (one valley, 0.07 eV higher). Here k is in the reciprocal axes of the conventional cell. Valleys with a barrier of under 15 meV between them count as one.", "The values without an axis are for grains of all orientations side by side. In so low a symmetry the axes are the conductivity's principal ones, which are found anew at each doping and temperature. It can conduct under 5% as well along the third as it does at best, so the coefficient there is of little use.", "The highest power factor is sought among the dopings of 10¹⁷ to 10²¹ per cm³ that give the coefficient the carriers' own sign, and leave the Fermi level within 0.5 eV of the gap. At 900 K it is still rising at one of those limits."], "on_the_method": {"known_error": "In our only tests with gaps over 1 eV in r²SCAN, on three oxides and TiCoSb, whose gaps reach 2.2 eV, it fell short of all 14 measured coefficients, typically by a third."}}, "run_times": {"this_property": ["r²SCAN+SOC single point with band energies, 3 runs (6 atoms, 108 k-points): from 10 s (bands at 116 k-points) to 19 s (bands at 270 k-points) on 16 vCPUs (AMD EPYC), summing to 47 s.", "BoltzTraP2, band interpolation and Boltzmann transport (6 atoms, 7 bands, 645 irreducible k-points): 10 s on 4 vCPUs (Intel Xeon).", "BoltzTraP2, band interpolation and search for valleys (6 atoms, 7 bands, 645 irreducible k-points): 7 s on 4 vCPUs (Intel Xeon).", "Together these used 14 vCPU-minutes."]}}